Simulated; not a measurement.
{"formula": "TiMn2Al5", "space_group": "I4/mmm", "property": "optical response and colour of a metal", "method": {"name": "r²SCAN", "program": "dft", "known_error": "In our tests on 21 metals, its reflectance near 633 nm missed the measured one by 4 percentage points in the median, but by 19 to 28 in copper, TiN and AuAl₂, and in an earlier test by 38 in VN."}, "notes": ["The spectrum is that of independent particles, without local fields or spin–orbit coupling. The free electrons' damping isn't calculated, but taken as 0.1 eV. The transitions between bands are smeared by 0.1 eV, and their lifetimes, which would smooth peaks and dips, are left out.", "A reflectance is a flat surface's at normal incidence, and the colour is that of its mirror reflection in daylight. They and ε are means over polarisations. The film is free-standing and has that mean ε, and the sunlight is AM1.5G. The sphere is far smaller than the wavelength, and a value for a range is a mean over photon energy.", "These are the figures of the magnetic order that is given, and can change much with that order. The plasma energy and colour can be far off if the moments are false.", "The lowest plasmon is taken as the first energy at which ε₁ rises through zero with an ε₂ under 2, or under 5 if that zero is sharp. The strongest peak of energy loss can lie far higher. Over 8 eV ε₁ often grazes zero, so the plasmon can be many eV wide, and another zero could have counted. Its energy hasn't been tested against measurement.", "The remaining notes are on the crystal's structure and ground state.", "r²SCAN can give a metal moments that are too large, or that the real one lacks, and can choose the wrong order."], "structure": {"cell": {"a": 3.894, "c": 15.34}, "sites": [["Ti", "2a", 0, 0, 0], ["Mn", "4e", 0, 0, 0.2437], ["Al", "2b", 0, 0, 0.5], ["Al", "8g", 0, 0.5, 0.1342]], "relaxed_in": "r²SCAN", "starting_structure": "a calculated one from the Open Quantum Materials Database"}, "values": {"unscreened_plasma_energy_of_free_electrons_eV": 2.92, "least_unscreened_plasma_energy_over_polarisations_eV": 1.94, "polarisation_of_plasmon_and_onset": "across c", "lowest_plasmon_eV": 17.34, "interband_onset_eV": null, "reflectance_percent": {"450 nm": 52, "550 nm": 56, "633 nm": 56, "650 nm": 56}, "permittivity_at_633_nm": {"ε1": 3.2, "ε2": 26}, "interband_ε2": {"0.5 eV": 48, "0.75 eV": 31, "1 eV": 35, "1.25 eV": 35, "1.5 eV": 28, "2 eV": 25, "3 eV": 14, "5 eV": 12}, "colour_CIELAB": {"L*": 79, "a*": -1, "b*": 3, "C*": 3}, "sunlight_absorbed_by_an_opaque_piece_percent": 44, "daylight_through_a_10_nm_film_percent": 19, "width_of_hyperbolic_range_eV": 0.0, "absorption_of_a_small_sphere_in_water_um2_per_um3": {"400 to 700 nm": 13, "700 to 1350 nm": 4.1}, "mean_interband_ε2_from_800_to_2500_nm": 34}, "ground_state": {"method": "r²SCAN", "program": "dft", "energy_above_hull_meV_per_atom": 0, "magnetic_order": "ferromagnetic"}, "notes_on_the_results": {"notes": ["The free electrons' plasma energy is 2.92 eV (3.3 across c and 1.9 along c). The plasmon is given for light polarised across c, where the crystal conducts best. That polarisation's ε₁ first rises through zero at 0.66 eV, but with an ε₂ of 32 that is too damped to count as a plasmon. The lowest zero that is sharp, or has little loss, is the plasmon at 17.34 eV.", "For light polarised across c, the ε₂ of the transitions between bands is already over 1 at 0.3 eV, the lowest energy that is looked at, so no onset is given. A clear window, in which it stays under 1 just above the plasmon, is looked for only where the plasmon lies under 5 eV.", "At 633 nm, depending on the polarisation, it reflects 54% across c and 59% along c, a contrast of 5 points.", "The absorption of a small sphere of it in water has no strong, clear peak between 0.5 and 5 eV, but rises to 41 μm² per μm³ by 5 eV. The sphere's plasmon needs ε₁ near −3.5 and a small ε₂.", "From 2.15 eV to 3.40 eV, ε₁ is negative for one polarisation and positive for another, and that is the widest of several such stretches. But to count as hyperbolic it has to be larger in size than ε₂ in both, and no such range is 0.05 eV wide. Within that stretch it comes nearest at 2.21 eV, where ε is 2.8 + 20i across c and −5.0 + 34i along c."]}, "run_times": {"this_property": ["r²SCAN single point with independent-particle optics (8 atoms, 784 k-points, 52 empty bands, spin-polarised): 14 min on 4 vCPUs (AMD EPYC)."]}}